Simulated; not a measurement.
{"formula": "LaPd6Ga4", "space_group": "P-6m2", "property": "surface energy and work function", "of": {"face": "(1 0 -1 0)", "terminations": ["2 Pd, with Ga at 0.84 Å, Ga at 1.29 Å, 2 Pd at 2.10 Å and Pd at 2.51 Å beneath it as cut", "La, with Pd at 0.42 Å beneath it as cut"]}, "method": {"name": "r²SCAN on a slab", "program": "dft", "known_error": "In our r²SCAN tests, work functions were 0.2 eV too low on average and up to 0.7 (37 faces of 16 crystals), and five elements' mean surface energies within 21% of measurement; compounds' are untested."}, "notes": ["The surface stress is rough: in our test on one face of a metal, it went from 0.8 to 1.9 N/m with the mesh and the thickness.", "The cut breaks 20.7 La–Pd (3.22 to 3.67 Å), 13.8 Pd–Pd (2.99 Å), 10.3 Pd–Ga (2.53 to 2.55 Å) and 6.9 La–Ga (3.24 Å) bonds per nm², for the two new faces together.", "The slab's two sides differ, so its energy and stress are their means, and any pair of numbers is in the order of the terminations.", "The slab is bare and stoichiometric. A learned potential (PET-OMat) chose its cut and starting positions, from which r²SCAN relaxed it, with its middle held. A reconstruction may have been missed, and no other thickness was tried."], "values": {"mean_surface_energy_J_per_m2": 1.43, "work_function_eV": [4.5, 2.84], "mean_tensile_surface_stress_averaged_over_directions_N_per_m": 1.0, "outer_atoms_move_out_from_slab_middle_A": [{"Pd": -0.17}, {"La": -0.29}]}, "structure": {"cell": {"a": 7.299, "c": 3.975}, "sites": [["La", "1a", 0, 0, 0], ["Pd", "3j", 0.5334, 0.4666, 0], ["Pd", "3k", 0.2009, 0.7991, 0.5], ["Ga", "1c", "1/3", "2/3", 0], ["Ga", "3k", 0.7978, 0.2022, 0.5]], "relaxed_in": "r²SCAN", "starting_structure": "a calculated one from the Alexandria database", "slab": {"atoms": 22, "thickness_A": 12.6, "surface_cell": {"a": 3.97, "b": 7.3, "gamma": 90.0}}}, "ground_state": {"method": "r²SCAN", "program": "dft", "energy_above_hull_meV_per_atom": 0, "magnetic_order": "none"}, "notes_on_the_results": {"notes": ["Another cut of this face gives 1.43 J/m², as the mean of its two sides."]}, "run_times": {"this_property": ["The learned potential PET-OMat, first guess at the structure, which DFT may not use (11 atoms): 7 s on 4 vCPUs (AMD EPYC).", "The learned potential PET-OMat, screening and relaxations of candidate slabs, 3 runs (at most 112 atoms): from 27 s (1 face) to 4.0 min (11 faces) on 16 vCPUs (AMD EPYC), summing to 5.9 min.", "r²SCAN relaxation in a fixed cell, 4 runs (cell with vacuum): from 16 s (33 atoms, 25 k-points, 4 steps) to 1.7 min (55 atoms, 25 k-points, 6 steps) on 16 vCPUs (AMD EPYC), summing to 3.1 min.", "r²SCAN single point, 6 runs: from 19 s (33 atoms, 64 k-points, cell with vacuum) to 2.0 min (22 atoms, 616 k-points) on 16 vCPUs, summing to 5.8 min.", "r²SCAN single point, 2 runs (11 atoms): 21 s (1,088 k-points) and 76 s (1,232 k-points) on 4 vCPUs (AMD EPYC).", "Together these used 4.1 vCPU-hours.", "These runs were for 4 cuts of its faces together."]}}